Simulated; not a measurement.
{"formula": "Pt3Zn4", "space_group": "R-3m", "property": "orbital make-up of the electronic states", "method": {"name": "r²SCAN, with Löwdin's projections of the states", "program": "our DFT code", "known_error": "In our tests on 61 crystals, our DFT code and VASP agreed within 0.05 eV on a centre and 1 point on a share nine times in ten, but another choice of orbitals often changes a share by 10 to 60% of itself, and typically moves a centre by 0.1 eV, or by 0.3 for an early metal's d and 0.7 for a metal's p."}, "notes": ["Our DFT code projects the states on free atoms' orbitals, made orthogonal by Löwdin's method, and our own script averages over energy, so counts and shares are approximate.", "A shell's centre is the mean energy of the middle 80% of its filled states, over all its element's atoms, and its marks are the means around their 10% and 90% points. Its count includes its share of the bonds, so a formally empty shell has one too.", "In our tests against measurement (in arXiv:1505.05245 and arXiv:2007.11150), r²SCAN put the d states of Zn and Cd 1.6 to 3.2 eV too high.", "Energies are from the Fermi level, and states are counted down to −12 eV, or −17 for Zn 3d. A shell may have gaps between its marks, so its centre is a mean and needn't be a level. Weight in a distant band can pull a mark far out, and the centre too.", "Densities of states are of both spins, and are converged to about 5%, except beside narrow peaks and in dips. Those at the Fermi level are averaged over about 0.1 eV, so beside a steep edge they take in its tail.", "These states are calculated without spin–orbit coupling, which would split Pt 5d."], "caution": "Some of these results are doubtful; see the notes after them.", "structure": {"cell": {"a": 4.279, "c": 20.323}, "sites": [["Pt", "3a", 0, 0, 0], ["Pt", "6c", 0, 0, 0.2536], ["Zn", "6c", 0, 0, 0.1298], ["Zn", "6c", 0, 0, 0.3859]], "relaxed_in": "r²SCAN", "starting_structure": "a calculated one from the Alexandria database"}, "values": {"filled_shells": {"Pt 5d": {"electrons_per_atom": 9.4, "centre_eV": -3.34, "lower_mark_eV": -6.1, "upper_mark_eV": -1.6}, "Zn 3d": {"electrons_per_atom": 10.0, "centre_eV": -7.23, "lower_mark_eV": -7.7, "upper_mark_eV": -6.3}}, "states_at_the_fermi_level_per_eV_per_atom": 0.33, "mean_states_per_eV_per_atom_in_ranges_from_the_fermi_level": {"−1.5 to 0 eV": 0.37, "−0.3 to 0 eV": 0.33, "0 to 0.3 eV": 0.35, "0 to 1.5 eV": 0.25}, "shares_at_the_fermi_level_percent": {"Pt 5d": 30, "Zn 3d": 2, "the rest": 68}, "states_at_the_fermi_level_per_eV_per_atom_of_its_element": {"Pt 5d": 0.23, "Zn 3d": 0.012}}, "ground_state": {"method": "r²SCAN", "program": "our DFT code", "energy_above_hull_meV_per_atom": 64, "magnetic_order": "none"}, "notes_on_the_results": {"notes": ["Within 1.5 eV of the Fermi level the density of states, per eV and atom and averaged over about 0.1 eV, is highest (0.83) at the lower end of that range. Within 1.5 eV of the Fermi level it is lowest (0.16) at +1.25 eV.", "The rest of the states lies in shells that aren't named, such as most elements' outer s, or in no orbital, as between the atoms. At the Fermi level it is so large that the named shells are a poor description. Most metals' empty p shells aren't projected on, so their neighbours' counts and shares take in part of that weight."]}, "run_times": {"this_property": ["Our DFT code, r²SCAN single point with density of states (7 atoms, 10×10×10 k-mesh, 18×18×18 k-mesh for the density of states): 23 s on 16 vCPUs (AMD EPYC)."]}}